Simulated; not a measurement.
{"formula": "Au10Al2Bi", "space_group": "Fmmm", "property": "optical response and colour of a metal", "method": {"name": "r²SCAN", "program": "dft", "known_error": "In our tests on 21 metals, its reflectance near 633 nm missed the measured one by 4 percentage points in the median, but by 19 to 28 in copper, TiN and AuAl₂, and in an earlier test by 38 in VN."}, "notes": ["The spectrum is that of independent particles, without local fields or spin–orbit coupling. The free electrons' damping isn't calculated, but taken as 0.1 eV. The transitions between bands are smeared by 0.1 eV, and their lifetimes, which would smooth peaks and dips, are left out.", "A reflectance is a flat surface's at normal incidence, and the colour is that of its mirror reflection in daylight. They and ε are means over polarisations. The film is free-standing and has that mean ε, and the sunlight is AM1.5G. The sphere is far smaller than the wavelength, and a value for a range is a mean over photon energy.", "r²SCAN puts the filled d bands of Au too high, so any transitions from them begin too low, in a true metal by some tenths of an eV.", "The lowest plasmon is taken as the first energy at which ε₁ rises through zero with an ε₂ under 2, or under 5 if that zero is sharp."], "structure": {"cell": {"a": 5.65, "b": 12.265, "c": 14.268}, "sites": [["Au", "8e", 0.25, 0.25, 0], ["Au", "16m", 0, 0.1184, 0.368], ["Au", "16m", 0, 0.1515, 0.163], ["Al", "8d", 0.25, 0, 0.25], ["Bi", "4a", 0, 0, 0]], "relaxed_in": "r²SCAN", "starting_structure": "a calculated one from the Alexandria database"}, "values": {"unscreened_plasma_energy_of_free_electrons_eV": 5.17, "least_unscreened_plasma_energy_over_polarisations_eV": 4.55, "polarisation_of_plasmon_and_onset": "along b", "lowest_plasmon_eV": null, "interband_onset_eV": null, "reflectance_percent": {"450 nm": 62, "550 nm": 71, "633 nm": 72, "650 nm": 73}, "permittivity_at_633_nm": {"ε1": -16, "ε2": 17}, "interband_ε2": {"0.5 eV": 109, "0.75 eV": 77, "1 eV": 55, "1.25 eV": 41, "1.5 eV": 30, "2 eV": 17, "3 eV": 8.5, "5 eV": 5.0}, "plasmonic_quality_−ε1/ε2_at_633_nm": 0.91, "colour_CIELAB": {"L*": 87, "a*": -1, "b*": 7, "C*": 7}, "sunlight_absorbed_by_an_opaque_piece_percent": 27, "daylight_through_a_10_nm_film_percent": 26, "width_of_hyperbolic_range_eV": 0.0, "absorption_of_a_small_sphere_in_water_um2_per_um3": {"400 to 700 nm": 19, "700 to 1350 nm": 2.9}, "mean_interband_ε2_from_800_to_2500_nm": 58}, "ground_state": {"method": "r²SCAN", "program": "dft", "energy_above_hull_meV_per_atom": 65, "magnetic_order": "none"}, "notes_on_the_results": {"notes": ["The free electrons' plasma energy is 5.17 eV (4.5 along a, 5.6 along b and 5.3 along c). The plasmon is given for light polarised along b, where the crystal conducts best. That polarisation's ε₁ first rises through zero at 10.05 eV, but with an ε₂ of 2.2 that is too damped to count as a plasmon. With such a loss a zero counts only if its width is under a fifth of its energy, and this one's width is 8.87 eV. That polarisation has no plasmon up to 21 eV.", "For light polarised along b, the ε₂ of the transitions between bands is already over 1 at 0.3 eV, the lowest energy that is looked at, so no onset is given.", "At 633 nm, depending on the polarisation, it reflects 77% along a, 69% along b and 70% along c, a contrast of 8 points.", "The absorption of a small sphere of it in water has no strong, clear peak between 0.5 and 5 eV, but rises to 89 μm² per μm³ by 5 eV. The sphere's plasmon needs ε₁ near −3.5 and a small ε₂.", "From 7.42 eV to 7.83 eV, ε₁ is negative for one polarisation and positive for another. But to count as hyperbolic it has to be larger in size than ε₂ in both, and no such range is 0.05 eV wide. Within that stretch it comes nearest at 7.64 eV, where ε is 0.17 + 3.5i along a, −0.71 + 3.8i along b and −0.50 + 3.4i along c."]}, "run_times": {"this_property": ["r²SCAN single point with independent-particle optics (13 atoms, 256 k-points, 128-point k-mesh for the optics, 179 bands, k·p interpolation between the k-points): 2.6 min on 4 vCPUs (Intel Xeon)."]}}